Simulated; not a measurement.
{"formula": "Sc8C4N", "space_group": "R-3m", "property": "dilute substitutional solute", "of": {"solute": "O", "on_the_site_of": "N"}, "method": {"name": "r²SCAN supercell, relaxed in a fixed cell and corrected for its strain", "program": "dft", "known_error": "In pure non-magnetic metals, plain r²SCAN missed 22 measured heats of solution by 0.13 eV on average and up to 0.5, 32 changes of volume by 0.6 Å³ and up to 3.8, with transition metals' the worst, and 18 bindings with a vacancy by 0.07 eV and up to 0.2, and all three heats at saturation were 0.3 to 0.7 eV too high; no compound was checked; no magnet was checked in this functional."}, "notes": ["One atom of O took the place of one of N in a ferromagnetic supercell of 52 atoms that repeats every 9.4 Å, and the atoms were relaxed in the fixed cell.", "The remaining notes are on the crystal's structure and ground state.", "r²SCAN can give a metal moments that are too large, or that the real one lacks, and can choose the wrong order."], "structure": {"cell": {"a": 6.624, "c": 16.251}, "sites": [["Sc", "6c", 0, 0, 0.2607], ["Sc", "18h", 0.1608, 0.8392, 0.589], ["C", "3a", 0, 0, 0], ["C", "9e", 0.5, 0, 0], ["N", "3b", 0, 0, 0.5]], "relaxed_in": "r²SCAN", "starting_structure": "a calculated one from the Alexandria database"}, "values": {"replaces": "N", "heat_of_solution_from_its_element_eV": -6.98, "chemical_potential_of_the_replaced_atom_for_that_heat_from_its_element_eV": -4.0, "heat_of_solution_at_saturation_eV": -0.11, "change_of_volume_Å3_per_solute_atom": -1.1}, "ground_state": {"method": "r²SCAN", "program": "dft", "energy_above_hull_meV_per_atom": 36, "magnetic_order": "ferromagnetic", "kind_of_order_is_decided_in_this_method": false}, "notes_on_the_results": {"notes": ["Its heat of solution on N is −6.98 eV, counted from O₂ molecules, so dissolving it gives off heat. By these energies the host lies above a mixture of other phases, and so can't grow in equilibrium. The conditions that those would set stand in for its growth, with a chemical potential, counted from the element at 0 K, of −4.00 eV for N. At saturation the heat on N is −0.11 eV, with chemical potentials, counted from the elements at 0 K, of −6.87 eV for O and −4.00 eV for N, in equilibrium with solid ScN from the Materials Project and solid Sc₆ON₅ from Alexandria. That heat depends on how stable solid Sc₆ON₅ really is, for which only a predicted structure was used. With little or no cost even then, it may dissolve far beyond the dilute limit, or form a compound that isn't listed. The other elements' sites weren't calculated, and may be cheaper. The host lies 36 meV per atom above its competing phases of other formulas, and is taken as level with them for the chemical potentials, which is a convention: setting them by the host and some of those phases could move a heat by many times that much.", "Relaxing moves the nearest atoms: 6 Sc by 0.04 Å outwards. The O stays on the site, and as nearest neighbours has 6 Sc at 2.38 Å. By the cell's stress and the host's bulk modulus, each atom of O would shrink the crystal by 1.1 Å³, or 7% of a mean atom's volume. The O has next to no moment. It changes the crystal's net moment by −0.83 μB.", "No site between the atoms was calculated. The cell was relaxed again after the O had been pushed 0.3 Å off its place, so that no symmetry could hold it. That gained no more than 0.02 eV. A lower form may still have been missed. Zero-point motion and the entropy of vibrations are left out."]}, "run_times": {"this_property": ["Choice of a supercell: 2 s on 16 vCPUs (Intel Xeon).", "r²SCAN single point (13 atoms, 784 k-points, spin-polarised): 79 s on 4 vCPUs (Intel Xeon Platinum 8375C).", "r²SCAN single point, 3 runs (spin-polarised): from 14 s (13 atoms, 784 k-points) to 78 s (52 atoms, 196 k-points) on 16 vCPUs (AMD EPYC), summing to 1.9 min.", "r²SCAN relaxation in a fixed cell, 3 runs (52 atoms, 3×3×3 k-mesh, spin-polarised): from 56 s (4 steps) to 3.0 min (6 steps) on 16 vCPUs (Intel Xeon), summing to 5.3 min.", "Together these used 2.0 vCPU-hours.", "Its runs, timed or not, include those on the perfect crystal, but not any shared ones behind its elements' energies and its competing phases."]}}